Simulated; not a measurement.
{"formula": "PbUV2O9", "space_group": "P2_1/c", "property": "band gap", "method": {"name": "HSE06, without phonons or spin–orbit coupling, but for the values that name the coupling", "program": "dft", "known_error": ""}, "notes": ["HSE06's band edges were sought on its k-mesh, at points where the ground state's bands lie at or near their edges, and where its own levels pointed to a narrower gap. So a place that symmetry doesn't fix is usually taken from those bands, and is only rough.", "The change that spin–orbit coupling makes to the gap is from HSE06 made self-consistent with it.", "HSE06's band edges weren't searched for again with the coupling, so its gap with that may really be narrower.", "Coordinates of k are in the reciprocal axes of the conventional cell."], "caution": "The crystal's structure or ground state is in some doubt; see the notes after the results.", "structure": {"cell": {"a": 6.934, "b": 9.677, "c": 13.418, "beta": 118.65}, "sites": [["Pb", "4e", 0.1588, 0.1869, 0.4657], ["U", "4e", 0.2721, 0.5044, 0.7289], ["V", "4e", 0.2361, 0.5384, 0.3301], ["V", "4e", 0.3156, 0.7258, 0.0351], ["O", "4e", 0.0045, 0.6131, 0.229], ["O", "4e", 0.1188, 0.096, 0.8602], ["O", "4e", 0.1337, 0.6032, 0.9673], ["O", "4e", 0.1733, 0.1184, 0.114], ["O", "4e", 0.2095, 0.6954, 0.6123], ["O", "4e", 0.3621, 0.6447, 0.4527], ["O", "4e", 0.3837, 0.6251, 0.8439], ["O", "4e", 0.4096, 0.0058, 0.7792], ["O", "4e", 0.4348, 0.1552, 0.3755]], "relaxed_in": "r²SCAN", "starting_structure": "a calculated one from the Materials Project"}, "values": {"band_gap_eV": 3.95, "gap_type": "direct", "valence_top_at": "near k = (0.4, 0, −0.28)", "conduction_bottom_at": "near k = (0.4, 0, −0.28)", "least_direct_gap_eV": 3.95, "band_gap_with_spin_orbit_eV": 3.71, "gap_type_with_spin_orbit": "indirect, but nearly direct", "least_direct_gap_with_spin_orbit_eV": 3.72}, "ground_state": {"method": "r²SCAN", "program": "dft", "energy_above_hull_meV_per_atom": 0, "band_gap_eV": 2.47, "band_gap_with_spin_orbit_eV": 2.2, "magnetic_order": "none"}, "notes_on_the_results": {"notes": ["The conduction bands are as low at the zone-boundary point k = (0.5, 0, 0), to within 0.01 eV.", "A uranyl group also absorbs light from about 2.5 eV (Skrodzki et al., 2018, Sci. Rep. 8, 11629), by an excitation within the group, which a band gap leaves out.", "The remaining notes are on the crystal's structure and ground state.", "The ground state's band edges weren't searched for again with spin–orbit coupling, so its gap with that may be too wide."]}, "run_times": {"this_property": ["HSE06 single point with band energies (52 atoms, 18 k-points, bands at 7 k-points): 18 min on 32 vCPUs (Intel Xeon).", "HSE06 single point with band energies (52 atoms, 6 k-points, bands at 3 k-points): 9.9 min on 16 vCPUs (Intel Xeon).", "HSE06+SOC single point with band energies (52 atoms, 6 k-points, bands at 3 k-points): 43 min on 32 vCPUs (Intel Xeon).", "Together these used 35 vCPU-hours."]}}